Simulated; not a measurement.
{"formula": "Li2MgPd4Si", "space_group": "R-3m", "property": "band gap", "method": {"name": "HSE06, without phonons or spin–orbit coupling", "program": "dft", "known_error": "In our tests HSE06 closed several narrow gaps, of up to 0.3 eV, and an optical one of 0.75 eV. A zero can also be false where the real crystal has a lower symmetry."}, "structure": {"cell": {"a": 4.249, "c": 20.86}, "sites": [["Li", "6c", 0, 0, 0.2519], ["Mg", "3a", 0, 0, 0], ["Pd", "6c", 0, 0, 0.1307], ["Pd", "6c", 0, 0, 0.3825], ["Si", "3b", 0, 0, 0.5]], "relaxed_in": "r²SCAN", "starting_structure": "a guess, made by putting other elements into another crystal's structure, and relaxing or resizing it with learned potentials"}, "values": {"band_gap_eV": 0.0}, "ground_state": {"method": "r²SCAN", "program": "dft", "energy_above_hull_meV_per_atom": 3, "band_gap_eV": 0.0, "magnetic_order": "none"}, "run_times": {"this_property": ["HSE06 single point with band energies (8 atoms, 196 k-points, bands at 4 k-points): 17 s on 16 vCPUs (AMD EPYC)."]}}